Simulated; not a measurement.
{"formula": "C22H32MnN12O10", "space_group": "P-1", "property": "magnetocrystalline anisotropy and orbital moments", "method": {"name": "r²SCAN with spin–orbit coupling, in the projected form, by second variation", "program": "dft", "known_error": "On insulators with first-row d³ or high-spin d⁵ ions in our tests, it missed the measured anisotropy by up to 0.35 meV per magnetic atom. On eight of those in the DFT code, second variation missed by up to 0.13 meV, which was half of that crystal's measured value, and gave the wrong sign for one with a tiny anisotropy. r²SCAN has no unique form for spins that can tilt. On 60 random magnets with small cells, in the DFT code but with older PAW data and coarser k-meshes, the spin–orbit part in its multicollinear form, which we trust less, differed from the projected form's by a median of 21%, and had the other sign for 6. In the projected form, second variation came within 10% of self-consistent runs for 56 of the 58 of those that had both."}, "notes": ["These values belong to the calculated collinear order, which may well not be the real one, and another order would have others.", "The anisotropy is for 0 K, and includes the dipolar energy.", "The remaining notes are on the crystal's structure and ground state.", "Without a U, the gap in r²SCAN+rVV10 of a compound with moments on an open d shell can be several times too narrow.", "r²SCAN+rVV10 can choose the wrong magnetic order, or give one to a crystal that really has none."], "caution": "Some of these results are doubtful; see the notes after them.", "structure": {"cell": {"a": 8.412, "b": 8.766, "c": 10.87, "alpha": 110.21, "beta": 107.62, "gamma": 102.61}, "sites": [["Mn", "1a", 0, 0, 0], ["C", "2i", 0.0697, 0.2838, 0.452], ["C", "2i", 0.1157, 0.4934, 0.8877], ["C", "2i", 0.1841, 0.1698, 0.6231], ["C", "2i", 0.2567, 0.4595, 0.9646], ["C", "2i", 0.2873, 0.637, 0.8065], ["C", "2i", 0.3327, 0.1319, 0.6923], ["C", "2i", 0.3627, 0.2635, 0.4978], ["C", "2i", 0.3325, 0.7362, 0.4488], ["C", "2i", 0.4225, 0.5163, 0.96], ["C", "2i", 0.4346, 0.6049, 0.8757], ["C", "2i", 0.486, 0.1642, 0.6675], ["O", "2i", 0.0441, 0.1501, 0.6402], ["O", "2i", 0.0739, 0.9227, 0.1728], ["O", "2i", 0.1266, 0.277, 0.1617], ["O", "2i", 0.2486, 0.0114, 0.9874], ["O", "2i", 0.3708, 0.3168, 0.4085], ["N", "2i", 0.1287, 0.5826, 0.8113], ["N", "2i", 0.2118, 0.2371, 0.5282], ["N", "2i", 0.3598, 0.0641, 0.7881], ["N", "2i", 0.3973, 0.8827, 0.2535], ["N", "2i", 0.4796, 0.9433, 0.1815], ["N", "2i", 0.5031, 0.2291, 0.5728], ["H", "2i", -0.0154, 0.4462, 0.887], ["H", "2i", 0.0206, 0.7116, 0.4948], ["H", "2i", 0.0026, 0.8131, 0.6603], ["H", "2i", 0.0107, 0.896, 0.2294], ["H", "2i", 0.0359, 0.3228, 0.1844], ["H", "2i", 0.1278, 0.4106, 0.457], ["H", "2i", 0.188, 0.9039, 0.2071], ["H", "2i", 0.211, 0.2888, 0.2524], ["H", "2i", 0.2331, 0.3881, 0.0251], ["H", "2i", 0.2675, 0.8242, 0.4266], ["H", "2i", 0.2836, 0.0281, 0.9126], ["H", "2i", 0.2973, 0.712, 0.746], ["H", "2i", 0.2423, 0.6019, 0.3758], ["H", "2i", 0.3437, 0.9905, 0.052], ["H", "2i", 0.3664, 0.7577, 0.5597], ["H", "2i", 0.4422, 0.3463, 0.134]], "relaxed_in": "r²SCAN+rVV10", "starting_structure": "a measured one from the Crystallography Open Database"}, "values": {"anisotropy_constant_MJ_per_m3": 0.0021, "anisotropy_energy_meV_per_magnetic_atom": 0.0089, "easy_axis": "[1 −0.01 0.10]", "hard_axis": "[0.43 1 0.56]", "direction_is_clear_of_the_known_error": false, "spin_magnetisation_T": 0.09}, "ground_state": {"method": "r²SCAN+rVV10", "program": "dft", "energy_above_hull_meV_per_atom": 181, "magnetic_order": "ferromagnetic", "kind_of_order_is_decided_in_this_method": false}, "notes_on_the_results": {"notes": ["Spin–orbit coupling is added to the collinear state by second variation. In r²SCAN the spin moments within atomic spheres are Mn 4.23 μB. Without spin–orbit coupling, and on a rough k-mesh, the gap is about 1.4 eV.", "The easiest direction comes out as [1 −0.01 0.10]. Spins along [0.10 −0.43 1] cost 0.0089 meV per magnetic atom more, and along [0.43 1 0.56], the hardest, 0.0320. The barrier between the first two is K = 0.0021 MJ/m³. K is less than semilocal functionals usually miss by in an insulator, so which direction is easier isn't settled.", "In meV per magnetic atom, the energy along [0.10 −0.43 1] less that along [1 −0.01 0.10] is made of +0.0047 from spin–orbit coupling in second variation and +0.0042 from the dipolar fields between the atoms (without a sample's shape). Half the change in each element's spin–orbit energy is Mn +0.0048, C +0.0000, O +0.0001, N −0.0001, H +0.0000. That splits what two elements cause together equally between them, and would add up to the first part if second order were exact.", "Orbital moments projected on orthogonalised (Löwdin) atomic orbitals are all under 0.002 μB.", "The anisotropy field 2|K|/M would be 0.062 T and the hardness 0.59, but no field, magnetic hardness or energy product is given as a value, since K's sign isn't settled.", "The dipolar part is summed over the spin density of the run without spin–orbit coupling. It leaves out each atom's field on itself, taking an atom to be all the points that lie nearest to it. With touching spheres as the atoms, it would be +0.0008 meV per magnetic atom, in place of +0.0042.", "In its projected form, r²SCAN sees the spin density only along the direction that is being tested, so a tilt of the spins away from that direction has no exchange field.", "The finest k-mesh has 144 points, with a smearing of 0.05 eV. The directions are compared by their free energies at that smearing. The PAW data and the cutoff, of 594 eV, are the defaults of the DFT code.", "The remaining notes are on the crystal's structure and ground state.", "Its volume ends 8% smaller than in the measured structure from which it began. The calculation leaves out thermal and zero-point expansion.", "The magnetic order is undecided, since the lowest states are too close to rank with confidence. The spins lie 8.4 Å or more apart and hardly couple, so they would be paramagnetic at all but the lowest temperatures."]}, "run_times": {"this_property": ["r²SCAN single point (77 atoms, 18 k-points, spin-polarised): 30 s on 8 vCPUs (Intel Xeon).", "NumPy and SciPy, dipolar sum over the spin density: 73 s on 8 vCPUs (Intel Xeon).", "r²SCAN single point with force-theorem magnetic anisotropy, continued from the converged state, 2 runs (77 atoms, 18 k-points, spin-polarised): 1.8 min and 5.5 min (144-point k-mesh for the non-self-consistent bands) on 8 vCPUs (Intel Xeon).", "Together these used 72 vCPU-minutes."]}}